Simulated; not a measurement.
{"formula": "Ca2Mg2Cu", "space_group": "Ibam", "property": "optical response and colour of a metal", "method": {"name": "r²SCAN", "program": "dft", "known_error": "In our tests on 21 metals, its reflectance near 633 nm missed the measured one by 4 percentage points in the median, but by 19 to 28 in copper, TiN and AuAl₂, and in an earlier test by 38 in VN."}, "notes": ["The spectrum is that of independent particles, without local fields or spin–orbit coupling. The free electrons' damping isn't calculated, but taken as 0.1 eV. The transitions between bands are smeared by 0.1 eV, and their lifetimes, which would smooth peaks and dips, are left out.", "A reflectance is a flat surface's at normal incidence, and the colour is that of its mirror reflection in daylight. They and ε are means over polarisations. The film is free-standing and has that mean ε, and the sunlight is AM1.5G. The sphere is far smaller than the wavelength, and a value for a range is a mean over photon energy.", "r²SCAN puts the filled d bands of Cu too high, so any transitions from them begin too low, in a true metal by some tenths of an eV.", "The lowest plasmon is taken as the first energy at which ε₁ rises through zero with an ε₂ under 2, or under 5 if that zero is sharp. The strongest peak of energy loss can lie far higher. Over 8 eV ε₁ often grazes zero, so the plasmon can be many eV wide, and another zero could have counted. Its energy hasn't been tested against measurement."], "values": {"unscreened_plasma_energy_of_free_electrons_eV": 4.07, "least_unscreened_plasma_energy_over_polarisations_eV": 3.53, "polarisation_of_plasmon_and_onset": "along a", "lowest_plasmon_eV": 9.78, "interband_onset_eV": null, "reflectance_percent": {"450 nm": 73, "550 nm": 78, "633 nm": 81, "650 nm": 81}, "permittivity_at_633_nm": {"ε1": -16, "ε2": 8.0}, "interband_ε2": {"0.5 eV": 100, "0.75 eV": 61, "1 eV": 39, "1.25 eV": 20, "1.5 eV": 16, "2 eV": 7.2, "3 eV": 2.7, "5 eV": 2.5}, "plasmonic_quality_−ε1/ε2_at_633_nm": 1.9, "colour_CIELAB": {"L*": 91, "a*": 0, "b*": 4, "C*": 4}, "sunlight_absorbed_by_an_opaque_piece_percent": 22, "daylight_through_a_10_nm_film_percent": 44, "width_of_hyperbolic_range_eV": 0.0, "absorption_of_a_small_sphere_in_water_um2_per_um3": {"400 to 700 nm": 35, "700 to 1350 nm": 3.4}, "mean_interband_ε2_from_800_to_2500_nm": 43}, "structure": {"cell": {"a": 6.606, "b": 14.199, "c": 5.686}, "sites": [["Ca", "8j", 0.1838, 0.1684, 0], ["Mg", "8j", 0.1764, 0.432, 0], ["Cu", "4a", 0, 0, 0.25]], "relaxed_in": "r²SCAN", "starting_structure": "a calculated one from the Alexandria database"}, "ground_state": {"method": "r²SCAN", "program": "dft", "energy_above_hull_meV_per_atom": 62, "magnetic_order": "none"}, "notes_on_the_results": {"notes": ["The free electrons' plasma energy is 4.07 eV (4.7 along a, 3.5 along b and 3.9 along c). The plasmon is given for light polarised along a, where the crystal conducts best. With the transitions between bands, the lowest plasmon lies at 9.78 eV, where that polarisation's ε₁ rises through zero and ε₂, with the free electrons' part, is 0.36.", "For light polarised along a, the ε₂ of the transitions between bands is already over 1 at 0.3 eV, the lowest energy that is looked at, so no onset is given. A clear window, in which it stays under 1 just above the plasmon, is looked for only where the plasmon lies under 5 eV.", "At 633 nm, by axis, ε is −13 + 5.2i along a, −14 + 11i along b and −20 + 8.2i along c. Depending on the polarisation, it reflects 83% along a, 74% along b and 85% along c, a contrast of 11 points.", "The absorption of a small sphere of it in water has no strong, clear peak between 0.5 and 5 eV, but rises to 136 μm² per μm³ by 5 eV. The sphere's plasmon needs ε₁ near −3.5 and a small ε₂."]}, "run_times": {"this_property": ["r²SCAN single point with independent-particle optics (10 atoms, 240 k-points, 120-point k-mesh for the optics, 155 bands, k·p interpolation between the k-points): 95 s on 4 vCPUs (AMD EPYC)."]}}